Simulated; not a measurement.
{"formula": "K2Ce2TiS6", "space_group": "C2/m", "property": "magnetic ground state among collinear orders", "method": {"name": "r²SCAN+rVV10", "program": "dft", "known_error": "On compounds of Ce, Yb and the actinides in our tests, it told rightly whether a magnet has a net moment or is an antiferromagnet in 29 of 41, and gave moments to 30 of 43 that have no magnetic order. Its competing phases and elements may have used any of our builds. Put on one zero, their energies agreed within 0.13 meV per atom in nine of ten, but about one magnetic run in fifty ended in another state."}, "notes": ["The moments are spins alone, and a site's is that within a sphere whose radius is about 0.4 of its atom's shortest bond.", "The polarisation is averaged over about 0.1 eV.", "r²SCAN leaves the 4f electron of trivalent Ce at the Fermi level, which can make an insulator a metal. A partly filled 4f shell has several states in r²SCAN, and a calculation can end in one that is up to 0.1 eV per atom above the lowest.", "r²SCAN+rVV10 can give a metal moments that are too large, or that the real one lacks, and can choose the wrong order.", "The moment on Ce is the spin alone, without the orbital moment, which opposes the spin and is usually larger."], "caution": "Some of these results are doubtful; see the notes after them.", "values": {"magnetic_order": "ferromagnetic", "kind_of_order_is_decided_in_this_method": false, "net_moment_μB_per_formula_unit": 2.0, "magnetisation_T": 0.077, "site_moments_μB": {"Ce": 0.91, "Ti": 0.16}, "spin_polarisation_at_fermi_level_percent": 100, "whole_band_gap_of_the_insulating_spin_eV": 2.02, "list_of_orders": [{"order": "spins opposed in none of the Ce–Ce pairs at 3.92 Å and all at 4.00 Å (no moment on Ti)", "energy_meV_per_magnetic_atom": -58}, {"order": "spins opposed in none of the Ce–Ce pairs at 3.92 Å and all at 4.00 Å (0.1 μB on Ti)", "energy_meV_per_magnetic_atom": -57}, {"order": "parallel spins", "energy_meV_per_magnetic_atom": 0}]}, "structure": {"cell": {"a": 6.955, "b": 11.796, "c": 7.708, "beta": 107.88}, "sites": [["K", "4g", 0, 0.1729, 0], ["Ce", "4h", 0, 0.3338, 0.5], ["Ti", "2c", 0, 0, 0.5], ["S", "4i", 0.2247, 0, 0.3055], ["S", "8j", 0.2178, 0.1502, 0.6968]], "relaxed_in": "r²SCAN+rVV10", "starting_structure": "a calculated one from the Alexandria database"}, "ground_state": {"method": "r²SCAN+rVV10", "program": "dft", "energy_above_hull_meV_per_atom": 86}, "notes_on_the_results": {"notes": ["By their coarse meshes of k-points, the list's energies can be several meV off.", "The magnetic order is undecided, since the lowest states are too close to rank with confidence. One of them has opposed spins and no net moment, and the values are for another.", "This is the lowest state found from 13 collinear starts. The list's distances and energies, per Ce, are from rougher runs with fewer k-points, on the structure relaxed from parallel spins. With the two compared states relaxed and with the full k-points, the best other state lies 3.9 meV per Ce higher. The list leaves out further states, from −43 up.", "The rougher runs and the final ones disagree by far more than their k-points explain, so they probably reached different fillings of the orbitals. So the differences from parallel spins in the list aren't couplings of the spins, and the order is in doubt.", "It is a half-metal, with its gap in the minority spin."]}}